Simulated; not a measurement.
{"formula": "W3O7F", "space_group": "Cmmm", "property": "plasma frequency and Fermi velocity", "method": {"name": "r²SCAN+U (U = 3 eV on W)", "program": "The DFT code and BoltzTraP2 26.3.1", "known_error": "In our tests on 28 metals, its plasma frequencies missed the measured ones by 13% in the median and were mostly too high, most of all in the magnets Fe and FeSn, at 1.7 and 2.6 times the measured."}, "notes": ["BoltzTraP2 interpolated the bands from 590 irreducible k-points. The sums over the Fermi surface are at 300 K, without spin–orbit coupling. The plasma frequency is Drude's, unscreened. All electrons are taken to have one mean free path λ, which isn't calculated. Correlations that make electrons heavier are left out.", "These figures depend on the U, and this method can leave a real Mott insulator metallic.", "These are the figures of the magnetic order that is given, and can change much with that order.", "The remaining notes are on the crystal's structure and ground state.", "The magnetic orders were compared without spin–orbit coupling, which is strong on W, and can change which is lowest.", "r²SCAN+U can choose the wrong magnetic order, or give one to a crystal that really has none.", "A U can give moments to a compound with one d electron that really has none, as it does the metal SrVO₃, and VO₂, whose ions really pair."], "caution": "Some of these results are doubtful; see the notes after them.", "structure": {"cell": {"a": 6.247, "b": 10.881, "c": 3.794}, "sites": [["W", "2a", 0, 0, 0], ["W", "4i", 0, 0.3036, 0], ["O", "2d", 0, 0, 0.5], ["O", "4j", 0, 0.3084, 0.5], ["O", "8p", 0.1893, 0.1503, 0], ["F", "2b", 0.5, 0, 0]], "relaxed_in": "r²SCAN+U (U = 3 eV on W)", "starting_structure": "a calculated one from the Materials Project"}, "values": {"plasma_frequency_eV": 3.89, "rms_fermi_velocity_1e5_m_per_s": 7.88, "resistivity_times_mean_free_path_1e-16_ohm_m2": 26.2, "lowest_plasma_frequency_eV": 0.32, "highest_plasma_frequency_eV": 6.7, "resistivity_times_mean_free_path_along_best_axis_1e-16_ohm_m2": 8.81, "resistivity_times_mean_free_path_along_worst_axis_1e-16_ohm_m2": null}, "ground_state": {"method": "r²SCAN+U", "program": "dft", "energy_above_hull_meV_per_atom": 11, "magnetic_order": "antiferromagnetic", "kind_of_order_is_decided_in_this_method": false}, "notes_on_the_results": {"notes": ["The plasma frequency is 6.70 eV along c, 0.53 along b and 0.32 along a, with a root mean square of 3.89. On their own k-mesh, these sums have 0.11 states per eV and atom at the Fermi level.", "The resistivity times λ is 8.81 × 10⁻¹⁶ Ω m² along c, 1300 along b and 3600 along a, with a harmonic mean of 26.2. A product of over 999 isn't given as a value, since it is only rough, and the k-mesh's noise can make it far too low.", "A plasma frequency under 0.2 eV may be mostly the k-mesh's noise.", "Its free electrons move almost only along one direction. Such a metal often opens a gap by a Peierls distortion, which needs a larger cell or less symmetry than the relaxation allows.", "The remaining notes are on the crystal's structure and ground state.", "The magnetic order is undecided, since the lowest states are too close to rank with confidence.", "A U works against bonds between atoms of Mo or W, and favours moments in their place. In this crystal, atoms of Mo or W have moments, and their polyhedra share edges or faces. Not all such neighbours really bond. But if these do, their moments, their couplings and the gap may be false, and a form with shorter bonds may be more stable. An oxide may also seem much more stable than it is: of 36 with such moments, the U lowered the energy above the hull in 28, and by over 100 meV per atom in 11.", "The crystal comes out as a metal with its U, which suits insulators: a U favours moments, and an order of charges or orbitals that would open a gap can be missed."]}, "run_times": {"this_property": ["r²SCAN+U single point with band energies, 5 runs (22 atoms, 352 k-points, spin-polarised): from 19 s (bands at 80 k-points) to 96 s (bands at 220 k-points) on 16 vCPUs, summing to 6.0 min.", "BoltzTraP2, band interpolation and Boltzmann transport, 3 runs (22 atoms, 12 bands): from 5 s (80 irreducible k-points) to 6 s (590 irreducible k-points) on 4 vCPUs (AMD EPYC), summing to 16 s.", "Together these used 98 vCPU-minutes."]}}